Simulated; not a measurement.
{"formula": "Ta5GeB2", "space_group": "I4/mcm", "property": "pair of antisites", "of": {"defect": "B and Ge on each other's sites", "charge": 0}, "method": {"name": "r²SCAN supercell, relaxed in a fixed cell", "program": "dft", "known_error": "It wasn't checked against measurement; in our tests larger cells changed it by up to 0.52 eV, and may change it by more where the two atoms aren't neighbours or leave their sites."}, "notes": ["Two nearby atoms of unlike elements, from among B, Ge and Ta, were exchanged in a supercell of 80 atoms that repeats every 11.5 Å, and all atoms were relaxed in the fixed cell.", "An element's sites are numbered in the order in which the structure lists them.", "The values leave out spin–orbit coupling."], "structure": {"cell": {"a": 6.248, "c": 11.614}, "sites": [["Ta", "4c", 0, 0, 0], ["Ta", "16l", 0.166, 0.666, 0.1373], ["Ge", "4a", 0, 0, 0.25], ["B", "8h", 0.3803, 0.8803, 0]], "relaxed_in": "r²SCAN", "starting_structure": "a calculated one from the Materials Project"}, "values": {"energy_to_exchange_two_nearby_atoms_eV": 2.33}, "ground_state": {"method": "r²SCAN", "program": "dft", "energy_above_hull_meV_per_atom": 0, "magnetic_order": "none"}, "notes_on_the_results": {"notes": ["The cheapest pair that stays exchanged is B–Ge (3.83 Å), whose exchange takes 2.33 eV.", "The mean distance to the atoms that were nearest to each site goes from 2.11 to 2.26 Å with Ge on B's site (1 B) and from 2.72 to 2.65 Å with B on Ge's site (10 Ta, which end at 2.57 to 2.91 Å).", "A learned potential (PET-OMat) gave DFT its first guesses, and found no other low minimum by pushing the atoms around this pair, leaving aside any in which it goes back. Also relaxed: B–Ta1 (2.49 Å), 5.38 eV higher; B–Ta1 (3.94 Å) from a pushed guess, 6.78 eV higher; B–Ta1 (3.94 Å) from its first guess, 7.18 eV higher; B–Ta2 (4.31 Å), 7.47 eV higher. Part of that comparison is only on the relaxation's coarser k-points. B–Ta2 (2.41 Å) and B–Ta2 (2.48 Å) don't count, since on relaxing one of the two atoms goes back to its own site. Further pairs were relaxed only with that potential, which puts Ge–Ta1 (2.90 Å), Ge–Ta2 (2.67 Å), B–Ta2 (4.71 Å) and 2 more higher, though it can misrank them."]}, "run_times": {"this_property": ["The learned potential PET-OMat, relaxations of a supercell with an antisite pair, 2 runs (80 atoms): 37 s (6 defect positions) and 51 s (5 defect positions) on 16 vCPUs.", "r²SCAN relaxation in a fixed cell, 9 runs (80 atoms, 3×3×3 k-mesh): from 99 s (6 steps) to 5.5 min (18 steps) on 16 vCPUs (AMD EPYC), summing to 29 min.", "r²SCAN single point, 17 runs: from 17 s (16 atoms, 625 k-points) to 5.5 min (80 atoms, 5×5×5 k-mesh) on 16 vCPUs (AMD EPYC), summing to 52 min.", "r²SCAN single point (16 atoms, 135 k-points): 15 s on 4 vCPUs (AMD EPYC).", "Together these used 22 vCPU-hours.", "Its runs, timed or not, include those on the perfect crystal."]}}